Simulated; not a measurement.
{"formula": "KAgB2Br8", "space_group": "R-3", "property": "Bader charges", "method": {"name": "r²SCAN+rVV10, with Bader's analysis of the density", "program": "our DFT code", "known_error": "In our tests on over 100 crystals, our DFT code's and VASP's mean charges of an element differed by 0.01 e in the median, and by about 0.3 e at most, in perchlorates, where our DFT code's match a calculation with all the electrons."}, "notes": ["A Bader charge is not an oxidation state: in a salt it's usually smaller, and in an alloy it also counts how the atoms share the space.", "Our own script averages the atoms' charges, and gives any maximum of the density on a bond between two like atoms of a non-metal or metalloid to those atoms.", "The remaining notes are on the crystal's structure and ground state.", "r²SCAN+rVV10 puts Cu's and Ag's filled d levels too high, so such a compound's gap is typically 1 to 2 eV too narrow, and can close."], "values": {"mean_charges_e": {"K": 0.88, "Ag": 0.56, "B": 1.5, "Br": -0.56}, "mean_basin_volumes_Å3": {"K": 22.6, "Ag": 20.5, "B": 4.5, "Br": 33.4}}, "structure": {"cell": {"a": 6.343, "c": 27.461}, "sites": [["K", "3a", 0, 0, 0], ["Ag", "3b", 0, 0, 0.5], ["B", "6c", 0, 0, 0.2528], ["Br", "6c", 0, 0, 0.326], ["Br", "18f", 0.0211, 0.313, 0.7713]], "relaxed_in": "r²SCAN+rVV10", "starting_structure": "a calculated one from the Alexandria database"}, "ground_state": {"method": "r²SCAN+rVV10", "program": "our DFT code", "energy_above_hull_meV_per_atom": 14, "magnetic_order": "none"}, "run_times": {"this_property": ["Our DFT code, r²SCAN+rVV10 single point with Bader charges (12 atoms, 196 k-points): 11 s on 16 vCPUs (Intel Xeon)."]}}